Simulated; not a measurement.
{"material": "amorphous Sn₀.₆Si₀.₄O₂ on 4H-SiC", "family": "amorphous insulators on GaN and silicon carbide", "design": {"channel": "4H-SiC", "host": "Sn", "guest": "Si", "share": 0.4, "nitrogen": 0}, "what": "one cell of amorphous Sn₀.₆Si₀.₄O₂", "formula": "Sn22O74Si15", "method": "Quenched from the melt with the learned potential PET-MAD, which also gave the vibrations, and relaxed with its cell in r²SCAN (our DFT code). The gap with vibrations is from one snapshot, so its difference from the gap at rest is noisy. A gap is at Γ. It passes over one filled level for every 20 anions, and up to as many empty ones that are spread over fewer than ten atoms. The optical permittivity is from r²SCAN in VASP.", "check_against_measurements": {"summary": "Barriers for holes were compared with 18 photoemission values from three groups, mostly of simple oxides on GaN. A change of insulator within one group's values was 0.63 eV off, against 1.03 eV for predicting no change, but among the metal oxides alone it was hardly better than predicting no change. Barriers for electrons failed the same check (1.6 eV off, no better than no change), and oxynitrides, the interface's own dipole and the other properties are unchecked.", "properties": {"barrier for holes": {"bar": "missed, with an error in a change of 0.63 eV, where 0.5 was allowed and predicting no change gives 1.03", "least_change_taken_as_resolved": "0.65 eV"}}, "failed": {"barrier for electrons": "an error in a change of 1.63 eV, against a bar of 0.50 and 1.60 for predicting no change"}}, "known_limit": "Against 12 measured cases on GaN and SiC, ten of this method's conduction edges were within about 0.8 eV, as often high as low. MgO's was about 3 eV too low, and that of an oxide of Al and Ti 1.5 eV too high. So a change in the barrier for electrons between insulators was no better than predicting none.", "caveats": ["By our own rule, a cell is partly crystallised if its cations' strongest Bragg peak is over half a perfect crystal's. Glassy ones have 0.15 to 0.4 of it, and some lie between.", "The hybrid's gaps of these glasses can miss those of real films by about 2 eV either way. Silica's is 9.9 eV against a measured 8.9 (Afanas'ev and Stesmans, 2000), and MgO's barriers on GaN are 2.3 eV for holes and 0.1 for electrons, against a measured 1.2 and 2.8 (Supardan and colleagues, 2019)."], "quench_ps": 14.7, "partly_crystallised": false, "density_g_cm3": 4.45, "optical_permittivity_zz": 3.076, "gap_ev": {"r2scan": 2.346, "hse06": 3.412, "dielectric_dependent_pbe0": 4.9, "dielectric_dependent_pbe0_with_vibrations": 4.72}, "cations": {"Si": {"anions_around": 4.0, "median_bond_angstrom": 1.625}, "Sn": {"anions_around": 5.5, "median_bond_angstrom": 2.063}}, "largest_force_left_ev_angstrom": 0.05, "structure_from_learned_potential": {"lattice_angstrom": [[11.666, 0.0, 0.0], [0.0, 11.666, 0.0], [0.0, 0.0, 11.666]], "sites_fractional": [["O", 0.186, 0.1539, 0.019], ["O", 0.6689, 0.2167, 0.314], ["O", 0.0352, 0.0568, 0.1491], ["O", 0.525, 0.6447, 0.2971], ["Sn", 0.8756, 0.9182, 0.5989], ["Sn", 0.1378, 0.2069, 0.1785], ["Si", 0.8507, 0.553, 0.2764], ["Sn", 0.3971, 0.4399, 0.7841], ["O", 0.112, 0.7782, 0.1791], ["O", 0.1382, 0.6857, 0.5654], ["O", 0.0548, 0.017, 0.3585], ["Sn", 0.4669, 0.5486, 0.4706], ["O", 0.2478, 0.0826, 0.2518], ["O", 0.5327, 0.7052, 0.7883], ["O", 0.2489, 0.8844, 0.3629], ["Sn", 0.2229, 0.4481, 0.2924], ["Si", 0.4538, 0.8179, 0.7691], ["O", 0.8413, 0.4372, 0.2011], ["O", 0.875, 0.7504, 0.5805], ["Si", 0.774, 0.0864, 0.0002], ["O", 0.6956, 0.0998, 0.8859], ["Si", 0.0005, 0.4553, 0.7178], ["O", 0.1243, 0.4045, 0.9553], ["Sn", 0.6636, 0.8522, 0.1543], ["O", 0.279, 0.3092, 0.7409], ["O", 0.4406, 0.1539, 0.3748], ["Sn", 0.2137, 0.656, 0.1107], ["O", 0.4417, 0.8824, 0.8931], ["O", 0.5364, 0.5558, 0.9659], ["O", 0.0799, 0.2689, 0.5674], ["O", 0.1219, 0.2998, 0.3234], ["O", 0.776, 0.9512, 0.7294], ["O", 0.9972, 0.3284, 0.7694], ["Si", 0.8555, 0.6037, 0.8872], ["O", 0.1076, 0.5146, 0.1759], ["O", 0.5591, 0.4782, 0.765], ["O", 0.5851, 0.0002, 0.2362], ["O", 0.2596, 0.3343, 0.1585], ["O", 0.9334, 0.5538, 0.7828], ["Sn", 0.0589, 0.0402, 0.9683], ["Sn", 0.5286, 0.3246, 0.3188], ["Sn", 0.8232, 0.2578, 0.2228], ["O", 0.8419, 0.0797, 0.2608], ["O", 0.3288, 0.2818, 0.5057], ["O", 0.8295, 0.1723, 0.7052], ["O", 0.1356, 0.4926, 0.6973], ["O", 0.5178, 0.9063, 0.6843], ["O", 0.7483, 0.963, 0.0616], ["Sn", 0.9776, 0.6368, 0.5171], ["O", 0.2516, 0.6248, 0.2857], ["Sn", 0.0006, 0.4455, 0.0628], ["Sn", 0.1958, 0.2728, 0.8873], ["O", 0.3641, 0.4847, 0.6145], ["O", 0.3717, 0.3318, 0.9279], ["O", 0.0749, 0.8781, 0.9604], ["O", 0.3306, 0.7899, 0.7142], ["O", 0.3595, 0.6765, 0.4965], ["Sn", 0.225, 0.6598, 0.7197], ["Si", 0.6387, 0.6907, 0.3697], ["O", 0.7552, 0.2001, 0.0789], ["Sn", 0.9961, 0.17, 0.6907], ["Sn", 0.2246, 0.3795, 0.5895], ["Si", 0.3562, 0.1501, 0.4911], ["O", 0.4168, 0.0929, 0.5997], ["O", 0.9071, 0.7299, 0.9144], ["O", 0.8683, 0.5102, 0.9886], ["Sn", 0.2233, 0.7277, 0.4172], ["O", 0.915, 0.654, 0.2054], ["O", 0.577, 0.4175, 0.4501], ["O", 0.3844, 0.4353, 0.3443], ["Sn", 0.4301, 0.0771, 0.2147], ["Si", 0.734, 0.083, 0.7528], ["O", 0.2389, 0.0785, 0.4732], ["O", 0.3095, 0.5718, 0.837], ["Si", 0.5903, 0.5918, 0.8425], ["O", 0.5814, 0.9939, 0.4857], ["O", 0.7259, 0.6128, 0.8459], ["O", 0.093, 0.7413, 0.783], ["Sn", 0.0022, 0.3635, 0.4405], ["Si", 0.4027, 0.8633, 0.0242], ["O", 0.9487, 0.4721, 0.5849], ["Si", 0.9586, 0.0045, 0.2572], ["Si", 0.9974, 0.7573, 0.2471], ["Si", 0.0461, 0.751, 0.9118], ["O", 0.5507, 0.4354, 0.1699], ["O", 0.0967, 0.6431, 0.9864], ["O", 0.9424, 0.5241, 0.3818], ["O", 0.0123, 0.0103, 0.634], ["Si", 0.1938, 0.0097, 0.364], ["O", 0.3856, 0.9901, 0.0801], ["O", 0.468, 0.2369, 0.17], ["Sn", 0.6922, 0.0453, 0.371], ["O", 0.9854, 0.283, 0.1282], ["O", 0.9025, 0.0855, 0.9442], ["O", 0.8789, 0.272, 0.3839], ["O", 0.1093, 0.1335, 0.8208], ["Si", 0.5359, 0.022, 0.6128], ["O", 0.7419, 0.5994, 0.3428], ["O", 0.2958, 0.7794, 0.0304], ["O", 0.8253, 0.9905, 0.4575], ["O", 0.9196, 0.8733, 0.2402], ["Sn", 0.4092, 0.3834, 0.0844], ["O", 0.6921, 0.6884, 0.117], ["O", 0.5964, 0.6649, 0.4983], ["Sn", 0.5369, 0.6133, 0.127], ["O", 0.6786, 0.8184, 0.3263], ["O", 0.151, 0.4677, 0.4554], ["O", 0.039, 0.7362, 0.3818], ["O", 0.5032, 0.7991, 0.1009], ["O", 0.6201, 0.1089, 0.6789], ["O", 0.3603, 0.551, 0.107]]}, "structure_after_r2scan": {"lattice_angstrom": [[11.729, -0.144, 0.143], [-0.144, 11.218, 0.25], [0.143, 0.25, 11.968]], "sites_fractional": [["O", 0.1742, 0.1619, 0.0201], ["O", 0.6694, 0.2114, 0.3122], ["O", 0.026, 0.0581, 0.1523], ["O", 0.5297, 0.6519, 0.297], ["Sn", 0.8637, 0.9149, 0.6029], ["Sn", 0.1318, 0.2145, 0.1762], ["Si", 0.8369, 0.5443, 0.2925], ["Sn", 0.404, 0.4306, 0.776], ["O", 0.1083, 0.7779, 0.1806], ["O", 0.1222, 0.7009, 0.5674], ["O", 0.0515, 0.0059, 0.3562], ["Sn", 0.4672, 0.5406, 0.4688], ["O", 0.2424, 0.082, 0.2477], ["O", 0.541, 0.7129, 0.7936], ["O", 0.2464, 0.8721, 0.351], ["Sn", 0.231, 0.4412, 0.2977], ["Si", 0.46, 0.8266, 0.7712], ["O", 0.7904, 0.4326, 0.2293], ["O", 0.8653, 0.7406, 0.5874], ["Si", 0.7753, 0.1032, 0.9909], ["O", 0.7021, 0.123, 0.8773], ["Si", 0.0105, 0.4513, 0.7208], ["O", 0.1373, 0.4109, 0.9592], ["Sn", 0.6548, 0.8682, 0.1514], ["O", 0.2782, 0.3006, 0.7395], ["O", 0.4342, 0.1542, 0.3665], ["Sn", 0.2187, 0.6624, 0.1215], ["O", 0.4428, 0.891, 0.8902], ["O", 0.5386, 0.5582, 0.9717], ["O", 0.0786, 0.26, 0.5741], ["O", 0.1227, 0.2922, 0.3251], ["O", 0.7675, 0.9616, 0.7292], ["O", 0.0236, 0.32, 0.7803], ["Si", 0.8585, 0.5953, 0.8891], ["O", 0.1198, 0.5136, 0.1832], ["O", 0.5648, 0.4765, 0.775], ["O", 0.5744, 0.005, 0.232], ["O", 0.2676, 0.3336, 0.1637], ["O", 0.9389, 0.5413, 0.7906], ["Sn", 0.0532, 0.0394, 0.9774], ["Sn", 0.535, 0.3259, 0.3089], ["Sn", 0.8211, 0.2576, 0.2228], ["O", 0.8331, 0.0665, 0.2573], ["O", 0.3014, 0.2746, 0.4845], ["O", 0.8388, 0.1871, 0.6978], ["O", 0.1434, 0.4951, 0.6887], ["O", 0.5276, 0.9234, 0.6905], ["O", 0.7439, 0.9712, 0.0473], ["Sn", 0.9662, 0.6294, 0.5199], ["O", 0.2621, 0.627, 0.2902], ["Sn", 0.0188, 0.4698, 0.0581], ["Sn", 0.1849, 0.2756, 0.8799], ["O", 0.3894, 0.4483, 0.6064], ["O", 0.3689, 0.3346, 0.9261], ["O", 0.0772, 0.8752, 0.9626], ["O", 0.3416, 0.8026, 0.7101], ["O", 0.3336, 0.647, 0.5168], ["Sn", 0.2335, 0.6682, 0.7017], ["Si", 0.6357, 0.7028, 0.3716], ["O", 0.7614, 0.2102, 0.0757], ["Sn", 0.0017, 0.156, 0.7018], ["Sn", 0.2273, 0.3749, 0.5887], ["Si", 0.3506, 0.1451, 0.4815], ["O", 0.4183, 0.108, 0.5923], ["O", 0.9155, 0.7254, 0.9081], ["O", 0.8707, 0.5035, 0.9964], ["Sn", 0.2144, 0.7144, 0.4211], ["O", 0.9188, 0.6305, 0.2082], ["O", 0.5843, 0.4172, 0.4365], ["O", 0.3909, 0.436, 0.3451], ["Sn", 0.4215, 0.0798, 0.2103], ["Si", 0.7337, 0.1006, 0.7465], ["O", 0.2423, 0.0545, 0.4687], ["O", 0.3192, 0.5708, 0.8102], ["Si", 0.5937, 0.5926, 0.8482], ["O", 0.5799, 0.0046, 0.4894], ["O", 0.7306, 0.6084, 0.8504], ["O", 0.1112, 0.7355, 0.7918], ["Sn", 0.0033, 0.347, 0.443], ["Si", 0.402, 0.8741, 0.0188], ["O", 0.9524, 0.4613, 0.5958], ["Si", 0.9528, 0.9961, 0.2615], ["Si", 0.9945, 0.7435, 0.2479], ["Si", 0.0536, 0.7467, 0.9119], ["O", 0.5494, 0.4421, 0.1665], ["O", 0.0963, 0.6391, 0.9998], ["O", 0.9237, 0.5064, 0.3961], ["O", 0.0065, 0.9958, 0.6414], ["Si", 0.1904, 0.0004, 0.3584], ["O", 0.3876, 0.0039, 0.0711], ["O", 0.474, 0.2406, 0.161], ["Sn", 0.6894, 0.0308, 0.3676], ["O", 0.9838, 0.3042, 0.1376], ["O", 0.906, 0.0987, 0.9381], ["O", 0.8907, 0.2483, 0.3764], ["O", 0.1146, 0.1171, 0.8247], ["Si", 0.5387, 0.0413, 0.6114], ["O", 0.7508, 0.6265, 0.3577], ["O", 0.2913, 0.7899, 0.0283], ["O", 0.8218, 0.9827, 0.4589], ["O", 0.9143, 0.8595, 0.2444], ["Sn", 0.4119, 0.3893, 0.0746], ["O", 0.6924, 0.7021, 0.1244], ["O", 0.5816, 0.6749, 0.4954], ["Sn", 0.5383, 0.6206, 0.1285], ["O", 0.6747, 0.8394, 0.3257], ["O", 0.1493, 0.4661, 0.4545], ["O", 0.0347, 0.7178, 0.3788], ["O", 0.4996, 0.8063, 0.0948], ["O", 0.6237, 0.1334, 0.6718], ["O", 0.3636, 0.5599, 0.1084]]}, "run_times": ["r²SCAN and HSE06 on the channel's crystal in our DFT code (8 atoms): 8 s on 16 vCPUs (Intel Xeon).", "melt, quench and vibrations of the glass with PET-MAD, 6 runs (111 atoms): 2,092 to 2,720 s each on 4 vCPUs (AMD EPYC).", "r²SCAN relaxation of the glass in our DFT code, 6 runs (111 atoms): 182 to 500 s each on 16 vCPUs (AMD EPYC, Intel Xeon).", "levels of the glass in our DFT code, once with HSE06 and twice with dielectric-dependent PBE0, 6 runs (111 atoms): 338 to 710 s each on 16 vCPUs (AMD EPYC, Intel Xeon).", "melt and quench of the insulator on the channel with PET-MAD, 10 runs (285 atoms): 977 to 1,738 s each on 16 vCPUs (AMD EPYC, Intel Xeon).", "r²SCAN relaxation of the stack in our DFT code, 10 runs (381 atoms): 234 to 699 s each on 16 vCPUs (Intel Xeon)."]}